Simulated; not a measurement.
{"material": "amorphous In₆₄Sn₃₆ oxide", "family": "amorphous oxide semiconductors", "design": {"base": "In", "second": "Sn", "second_percent": 36, "third": null, "third_percent": 0, "fourth": null, "fourth_percent": 0}, "nominal_atomic_percent": {"In": 23.88, "O": 62.69, "Sn": 13.43}, "method": "One cell of this glass, which learned potentials quenched from the melt and DFT then relaxed. One cell's values scatter about the glass's. Springs kept the hot anions from pairing. So fast a quench leaves more disorder than a real glass has, and the composition may really crystallise or unmix. VASP then calculated the cells in r²SCAN+rVV10 at one k-point, without spin. A cell counts as relaxed if no force is over 0.15 eV/Å. A learned potential proposes how the ions follow a strain or a field, and directions in which it slides are pinned. That can leave one cell's modulus a fifth too high. The moduli are Voigt's averages, an upper bound. Neighbours are counted within 1.32 times the cation's usual distance to its three nearest anions, and their means are over the cations. The mean bond length averages each kind of bond's median. The formation energy is from the elements' crystals and molecules, whose runs had their own cutoff and k-meshes, with no correction. The electrons' responses are plain r²SCAN's. The spectrum is of independent electrons on a finer mesh, with the empty bands raised by HSE06's shift. Tauc's line is fitted where α is 30,000 to 200,000 per cm, and no gap is given where it ends well below the cells' lowest transitions. The index is at 633 nm, from ε∞ in a finite field, with that spectrum's dispersion.", "check_against_measurements": {"summary": "Against measurements on dense films and bulk glasses of oxides and oxynitrides, this method's mean error, and its root-mean-square error in a change, were: density 1% low and 5% (45 cases); Young's modulus 18% low and 21% (29 cases); index 1% high and 3% (34 cases); dielectric constant κ 3% low and 37% (76 cases); Tauc gap 13% low and 23% (31 cases, and 1 with no value). Over amorphous materials of all sorts, they were 1% high and 2% for 50 bond lengths, and 1% high and 13% for 53 coordination numbers. No formation energy or thermal conductivity was compared.", "properties": {"density": {"bar": "met", "least_change_taken_as_resolved": "12%"}, "Young's modulus": {"bar": "missed, with an error in a change of 21% (23% among films), against a bar of 11% and 64% for predicting no change", "least_change_taken_as_resolved": "26%"}, "refractive index": {"bar": "missed, with an error in a change of 4.1% among films, against a bar of 3.5% and 19% for predicting no change", "least_change_taken_as_resolved": "7%"}, "dielectric constant κ": {"bar": "missed, with an error in a change of 37% (45% among films), against a bar of 15% and 90% for predicting no change", "least_change_taken_as_resolved": "57%"}, "mean bond length": {"bar": "missed, with an error in a change of 2.7% among films, against a bar of 2% and 22% for predicting no change", "least_change_taken_as_resolved": "4%"}, "mean coordination number": {"bar": "missed, with an error in a change of 13% (15% among films), against a bar of 10% and 69% for predicting no change", "least_change_taken_as_resolved": "17%"}}}, "atoms_in_the_cell": {"In": 24, "O": 64, "Sn": 14}, "density_g_per_cm3": 6.612, "youngs_modulus_gpa": 117.324, "mean_coordination": 5.711, "mean_bond_length_angstrom": 2.117, "formation_energy_ev_per_atom": -1.764, "bulk_modulus_gpa": 110.655, "shear_modulus_gpa": 44.331, "failures": [], "structure_from_the_learned_potential": {"cubic_cell_side_angstrom": 11.101, "positions_angstrom": {"In": [[10.375, 7.788, 4.799], [8.049, 10.015, 4.538], [1.717, 6.508, 3.275], [0.386, 2.471, 8.898], [6.788, 6.257, 3.896], [2.393, 8.263, 0.009], [5.717, 0.727, 3.665], [5.619, 2.692, 0.931], [2.407, 10.913, 9.112], [0.387, 1.568, 3.548], [1.822, 5.308, 9.363], [1.192, 4.56, 6.244], [8.587, 8.832, 7.54], [9.768, 11.085, 9.563], [7.567, 2.764, 9.529], [9.271, 5.613, 8.013], [7.626, 8.805, 10.612], [6.389, 3.984, 6.376], [0.606, 3.814, 1.246], [6.268, 6.09, 8.871], [3.223, 3.661, 3.463], [4.346, 5.904, 1.105], [5.106, 11.012, 10.46], [4.998, 8.892, 2.191]], "O": [[3.145, 7.624, 1.86], [5.748, 9.223, 0.253], [8.976, 10.334, 0.407], [3.591, 10.193, 3.107], [9.358, 1.901, 10.351], [7.981, 7.457, 8.988], [5.423, 5.301, 5.112], [10.627, 3.431, 2.962], [2.02, 6.355, 7.41], [10.233, 7.255, 7.047], [10.818, 6.439, 2.482], [6.971, 1.729, 2.405], [7.402, 5.618, 7.125], [7.618, 3.327, 0.571], [1.42, 9.293, 6.513], [2.8, 5.425, 4.909], [9.821, 0.851, 2.256], [1.621, 0.209, 4.891], [1.194, 8.31, 4.064], [9.683, 9.612, 5.835], [7.428, 2.55, 7.47], [7.944, 10.19, 9.008], [4.779, 4.135, 2.106], [5.496, 3.45, 9.949], [3.64, 1.421, 9.758], [8.11, 4.82, 9.573], [6.39, 9.917, 3.334], [0.654, 0.657, 9.937], [2.254, 3.639, 8.059], [4.587, 2.322, 6.828], [1.71, 0.952, 7.395], [10.648, 9.666, 8.257], [2.213, 4.931, 2.073], [3.144, 6.348, 10.529], [4.611, 0.917, 1.394], [6.937, 9.093, 6.209], [9.984, 1.186, 7.633], [2.148, 8.829, 9.142], [10.772, 4.149, 7.717], [1.242, 3.634, 10.448], [9.458, 9.076, 3.246], [0.309, 8.655, 0.634], [10.286, 1.065, 5.133], [8.599, 7.282, 0.615], [8.656, 6.605, 4.642], [8.501, 3.701, 5.149], [4.066, 10.684, 5.794], [3.035, 10.276, 0.116], [0.211, 6.727, 9.656], [4.545, 10.305, 8.544], [1.008, 10.786, 2.396], [0.061, 5.649, 4.867], [7.96, 5.1, 2.559], [3.995, 8.128, 5.455], [7.372, 0.784, 5.168], [4.151, 1.918, 4.178], [1.95, 2.182, 2.177], [10.041, 4.935, 0.397], [6.134, 6.035, 10.99], [4.974, 7.438, 7.755], [1.801, 2.885, 5.059], [5.622, 6.992, 2.478], [6.782, 1.104, 10.733], [4.747, 4.847, 7.754]], "Sn": [[3.066, 1.424, 5.852], [7.952, 5.289, 0.514], [3.998, 6.265, 6.371], [8.351, 1.372, 1.02], [8.746, 1.931, 6.073], [2.737, 0.364, 1.707], [2.613, 9.515, 4.792], [10.401, 10.021, 1.811], [10.533, 6.862, 0.521], [0.116, 10.927, 6.528], [5.09, 9.294, 6.936], [0.772, 8.006, 7.997], [9.574, 4.922, 3.787], [4.093, 3.003, 8.624]]}}, "structure_relaxed_by_dft": {"cubic_cell_side_angstrom": 11.097, "positions_angstrom": {"In": [[10.377, 7.789, 4.804], [8.046, 10.01, 4.534], [1.726, 6.515, 3.268], [0.387, 2.465, 8.894], [6.79, 6.248, 3.912], [2.395, 8.257, 0.003], [5.713, 0.733, 3.668], [5.621, 2.696, 0.936], [2.402, 10.906, 9.114], [0.387, 1.57, 3.549], [1.833, 5.308, 9.356], [1.186, 4.556, 6.236], [8.584, 8.82, 7.538], [9.759, 11.078, 9.564], [7.573, 2.771, 9.526], [9.237, 5.582, 7.959], [7.615, 8.792, 10.604], [6.335, 3.951, 6.372], [0.615, 3.801, 1.238], [6.248, 6.083, 8.875], [3.224, 3.667, 3.464], [4.356, 5.904, 1.117], [5.114, 11.014, 10.45], [4.998, 8.89, 2.193]], "O": [[3.146, 7.63, 1.855], [5.748, 9.229, 0.256], [8.968, 10.324, 0.41], [3.593, 10.197, 3.109], [9.372, 1.907, 10.358], [7.953, 7.449, 8.975], [5.399, 5.293, 5.106], [10.632, 3.433, 2.96], [2.017, 6.357, 7.401], [10.22, 7.241, 7.053], [10.824, 6.44, 2.48], [6.979, 1.719, 2.411], [7.358, 5.584, 7.112], [7.623, 3.329, 0.581], [1.404, 9.281, 6.502], [2.792, 5.423, 4.903], [9.82, 0.854, 2.259], [1.617, 0.209, 4.885], [1.191, 8.316, 4.05], [9.677, 9.616, 5.836], [7.42, 2.546, 7.47], [7.934, 10.183, 8.998], [4.785, 4.133, 2.116], [5.49, 3.46, 9.948], [3.637, 1.424, 9.753], [8.121, 4.819, 9.565], [6.395, 9.922, 3.323], [0.653, 0.652, 9.941], [2.24, 3.627, 8.045], [4.589, 2.328, 6.831], [1.703, 0.948, 7.394], [10.646, 9.657, 8.264], [2.213, 4.932, 2.068], [3.16, 6.335, 10.527], [4.616, 0.917, 1.397], [6.934, 9.089, 6.201], [9.97, 1.181, 7.638], [2.155, 8.822, 9.133], [10.751, 4.129, 7.695], [1.253, 3.631, 10.436], [9.461, 9.072, 3.249], [0.312, 8.657, 0.634], [10.281, 1.067, 5.135], [8.61, 7.283, 0.601], [8.657, 6.609, 4.654], [8.526, 3.706, 5.155], [4.065, 10.686, 5.796], [3.036, 10.272, 0.113], [0.24, 6.733, 9.667], [4.545, 10.3, 8.542], [1.009, 10.784, 2.388], [0.063, 5.656, 4.867], [7.97, 5.112, 2.561], [3.987, 8.127, 5.447], [7.37, 0.787, 5.17], [4.152, 1.928, 4.185], [1.959, 2.185, 2.173], [10.047, 4.931, 0.399], [6.137, 6.036, 10.999], [4.976, 7.44, 7.742], [1.793, 2.881, 5.055], [5.619, 6.991, 2.5], [6.792, 1.105, 10.727], [4.711, 4.853, 7.76]], "Sn": [[3.061, 1.424, 5.849], [7.96, 5.291, 0.512], [3.984, 6.268, 6.364], [8.354, 1.376, 1.02], [8.743, 1.935, 6.074], [2.741, 0.363, 1.704], [2.609, 9.513, 4.787], [10.396, 10.018, 1.811], [10.542, 6.858, 0.524], [0.111, 10.923, 6.527], [5.093, 9.297, 6.931], [0.768, 8.0, 7.998], [9.58, 4.925, 3.787], [4.082, 3.009, 8.63]]}}, "run_times": ["melt and quench on the learned potential PET-MAD-S 1.6 (99 atoms): 5,874 s on 4 vCPUs (Intel Xeon).", "r²SCAN+rVV10 relaxation in VASP, 6 runs (99 to 102 atoms): 604 to 5,262 s each on 16 vCPUs (AMD EPYC, Intel Xeon).", "r²SCAN response to a field in VASP, 4 runs (99 to 102 atoms): 1,759 to 4,080 s each on 16 vCPUs (AMD EPYC, Intel Xeon).", "r²SCAN+rVV10 force constants in VASP, 4 runs (99 to 102 atoms): 785 to 1,230 s each on 16 vCPUs (AMD EPYC, Intel Xeon).", "r²SCAN+rVV10 elastic constants in VASP, 6 runs (99 to 102 atoms): 1,225 to 2,383 s each on 16 vCPUs (AMD EPYC, Intel Xeon).", "HSE06 levels in VASP, 4 runs (99 to 102 atoms): 200 to 307 s each on 16 vCPUs (AMD EPYC, Intel Xeon).", "r²SCAN optical spectrum in VASP, 4 runs (99 to 102 atoms): 1,059 to 2,155 s each on 16 vCPUs (AMD EPYC, Intel Xeon).", "melt and quench on the learned potential PET-MAD-S 1.6 (with VASP's single points, to correct its pressure), 3 runs (102 atoms): 4,476 to 5,258 s each on 16 vCPUs (AMD EPYC).", "melt and quench on the learned potential PET-MAD-S 1.6, 2 runs (99 atoms): 2,923 to 5,347 s each on 16 vCPUs (AMD EPYC)."]}